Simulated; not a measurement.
{"formula": "YbSn", "space_group": "P4/mmm", "property": "Mössbauer parameters", "of": {"nucleus": "119Sn"}, "method": {"name": "r²SCAN", "program": "dft", "known_error": "In our tests its isomer shifts missed 27 measured ones by 0.12 mm/s on average, and its splittings were typically a quarter off, and too large for tin(II)."}, "notes": ["The parameters are for atoms at rest. Velocities are for the γ ray of 23.87 keV. The splitting has the sign of eQVzz, for the excited level's tabulated quadrupole moment Q of −132 mb (Stone, IAEA, INDC(NDS)-0833, 2021).", "The isomer shift is against CaSnO₃ or SnO₂, from the density at the nucleus by a straight line that is fitted to the measured shifts of 27 sites. How well it ranks similar crystals hasn't been tested.", "Spin–orbit coupling is left out, which can move the gradients at and beside Yb and Sn. In our tests it moved some heavy elements' by next to nothing, and Bi's in Bi₂Se₃ by over half.", "The remaining notes are on the crystal's structure and ground state.", "A real form can lie above another if it is made at high pressure or temperature. DFT can also misrank two forms, as r²SCAN puts rutile above anatase, and hcp Co above bcc.", "r²SCAN binds trivalent Yb too weakly, by about 0.6 eV for each Yb atom beyond its usual error, and divalent YbCl₂ by 0.4, in our tests against measurement. It also puts Yb's filled 4f levels too high, which narrows the gap of a compound of divalent Yb or closes it."], "caution": "The crystal's structure or ground state is in some doubt; see the notes after the results.", "values": {"sites": {"Sn": {"isomer_shift_mm_per_s": 2.1, "quadrupole_splitting_mm_per_s": 1.81, "Vzz_1e21_V_per_m2": -21.8, "asymmetry": 0, "Vzz_axis": "along c"}}}, "structure": {"cell": {"a": 3.461, "c": 4.408}, "sites": [["Yb", "1a", 0, 0, 0], ["Sn", "1d", 0.5, 0.5, 0.5]], "relaxed_in": "r²SCAN", "starting_structure": "a measured one from the Crystallography Open Database"}, "ground_state": {"method": "r²SCAN", "program": "dft", "energy_above_hull_meV_per_atom": 13, "magnetic_order": "none"}, "notes_on_the_results": {"notes": ["By Löwdin's projections, Sn's valence shell holds 1.25 s and 2.71 p electrons, of which the p orbital along the axis of Vzz holds 1.08 electrons, and the two across it 0.82 each on average. These counts move charge from anions to cations, so they compare only between sites with like neighbours, and to about 0.03 electron. In our tests such counts followed large changes of a gradient, but not always those of about 10%. In a few test crystals an s electron was worth about +3.6 mm/s of shift, and a p electron −0.4.", "The remaining notes are on the crystal's structure and ground state.", "The crystal lies 13 meV per atom above another structure of this formula, one built by analogy with a form of CaSn, in space group Cmcm.", "Spin–orbit coupling takes the ground state's density of states at the Fermi level from 0.61 to 0.91 per eV per atom. So large a change may come from a sharp peak, and is then unreliable."]}, "run_times": {"this_property": ["r²SCAN single point with electric field gradients, 2 runs (2 atoms): 26 s (7,514 k-points) and 54 s (18,432 k-points) on 4 vCPUs (AMD EPYC).", "r²SCAN single point (2 atoms, 3,920 k-points): 19 s on 4 vCPUs (AMD EPYC).", "Together these used 6.6 vCPU-minutes."]}}